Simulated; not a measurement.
{"material": "Al₃Sc(111) on BaO-ended BaZrO₃(001) (cubic perovskite structure)", "family": "metal films on ceramics with which they would react", "design": {"metal": "Al3Sc(111)", "substrate": "BaZrO3(001):BaO"}, "interface": "Al₃Sc(111) on BaO-ended BaZrO₃(001) (cubic perovskite structure)", "metal_structure": "L1₂", "model": "A clean film on a clean face, at 0 K. It is strained to a common cell with at least six of its atoms to a layer, and never to a smaller one or a multiple of that, even where the two lattices match, so it usually meets the face at many different sites. The work of adhesion is the work to part them, or twice the metal's surface energy if that is less. The contact angle follows from it by the Young–Dupré equation.", "method": "r²SCAN+rVV10 with PAW at 450 eV, in the DFT code. The learned potential PET-MAD searched for the face's reconstruction and the film's placing, and DFT relaxed the lowest that it found, with the ceramic's lower half held and the film's outer layers rigid. There is no dipole correction. Each material's crystal and surface energy, and an insulator's band edges, were calculated once beforehand, and aren't among this design's timed runs.", "check_against_measurements": {"summary": "This method failed its check. On 45 pairs that would react, changes in the work of adhesion were 1.3 J/m² from those of liquid drops, mostly read at second hand, where 0.45 was allowed and predicting none gives 0.94. Under half of the large changes had the right sign. The drops' works were divided by 0.78, for temperature. A real drop lies on the products of its reaction, while this film lies on the unreacted crystal. The angle was not scored, and the height and any barrier are unchecked.", "properties": {}}, "warnings": ["A barrier below about 1 eV may be no barrier at all, since r²SCAN's Fermi level stops near its own conduction edge, which lies up to 0.8 eV below HSE06's.", "The film is perfectly ordered, and none of its elements is let gather at a face. Its contact angle is only formal."], "caution": "Some of these results are doubtful; see the notes after them.", "work_of_adhesion_J_per_m2": 0.84, "work_to_part_J_per_m2": 0.84, "work_to_part_before_sides_relax_J_per_m2": 1.76, "work_to_part_by_PET_MAD_J_per_m2": 0.62, "given_back_as_sides_relax_J_per_m2": {"film": 0.74, "ceramic": 0.18}, "contact_angle_degrees": 116, "metal_surface_energy_J_per_m2": 1.5, "ceramic_surface_energy_mean_of_both_faces_J_per_m2": 1.36, "first_layer_above_highest_ceramic_atom_angstrom": 2.55, "first_layer_to_nearest_ceramic_atom": {"Al–Ba": {"least_angstrom": 3.29, "mean_angstrom": 3.41, "film_atoms": 9, "film_atoms_near_the_least": 9, "near_means_within_angstrom": 0.35}, "Al–O": {"least_angstrom": 1.85, "mean_angstrom": 3.11, "film_atoms": 9, "film_atoms_near_the_least": 3, "near_means_within_angstrom": 0.35}, "Al–Zr": {"least_angstrom": 3.96, "mean_angstrom": 5.0, "film_atoms": 9, "film_atoms_near_the_least": 3, "near_means_within_angstrom": 0.35}, "Sc–Ba": {"least_angstrom": 3.32, "mean_angstrom": 3.48, "film_atoms": 3, "film_atoms_near_the_least": 3, "near_means_within_angstrom": 0.35}, "Sc–O": {"least_angstrom": 2.19, "mean_angstrom": 3.12, "film_atoms": 3, "film_atoms_near_the_least": 1, "near_means_within_angstrom": 0.35}, "Sc–Zr": {"least_angstrom": 4.36, "mean_angstrom": 5.08, "film_atoms": 3, "film_atoms_near_the_least": 1, "near_means_within_angstrom": 0.35}}, "in_the_top_angstrom_of_a_cell_of_the_bare_face": "1 O and 1 Ba", "area_angstrom2": 87.9, "film_principal_strains": [0.0279, -0.0109], "angle_as_laid_between_film_shortest_in_plane_bond_and_face_shortest_repeat_degrees": 14.0, "k_mesh": [4, 2, 1], "electron_barrier_with_HSE06_edges_eV": 0.8, "ceramic_HSE06_gap_on_its_mesh_eV": 4.71, "barrier_range_over_the_middle_atoms_eV": 0.89, "barrier_definition": "The bulk's HSE06 conduction edge, lined up on the electrostatic potential at the slab's middle atoms, less the slab's r²SCAN+rVV10 Fermi level. The range is the span of those atoms' line-ups. That span is between single sites of a thin, relaxed slab, and isn't the mean's error. In 173 test designs the innermost atoms alone moved the mean by at most about 0.25 eV.", "bulk_HSE06_and_r2SCAN_edges_seconds_on_16_CPUs": 10, "crystals": ["Al₃Sc is indexed in Pm-3m, with a = 4.079 Å, as DFT relaxed it. It started from the Materials Project's entry mp-2121, which PET-MAD relaxed first."], "structure_relaxed_by_PET_MAD": {"cell_angstrom": [[4.193, 4.193, 0.0], [-12.58, 8.387, 0.0], [0.0, 0.0, 27.192]], "elements": ["Ba", "Ba", "Ba", "Ba", "Ba", "O", "O", "O", "O", "O", "Zr", "Zr", "Zr", "Zr", "Zr", "O", "O", "O", "O", "O", "O", "O", "O", "O", "O", "Ba", "Ba", "Ba", "Ba", "Ba", "O", "O", "O", "O", "O", "Zr", "Zr", "Zr", "Zr", "Zr", "O", "O", "O", "O", "O", "O", "O", "O", "O", "O", "Al", "Al", "Al", "Al", "Al", "Al", "Al", "Al", "Al", "Sc", "Sc", "Sc", "Al", "Al", "Al", "Al", "Al", "Al", "Al", "Al", "Al", "Sc", "Sc", "Sc", "Al", "Al", "Al", "Al", "Al", "Al", "Al", "Al", "Al", "Sc", "Sc", "Sc", "Al", "Al", "Al", "Al", "Al", "Al", "Al", "Al", "Al", "Sc", "Sc", "Sc"], "positions_angstrom": [[-8.408, 8.363, 11.436], [-4.22, 4.144, 11.661], [-4.247, 8.478, 11.465], [0.136, 0.028, 11.433], [-0.032, 4.169, 11.651], [-6.261, 6.375, 11.706], [-1.913, 1.78, 11.84], [-2.426, 6.475, 11.838], [-6.392, 10.458, 11.719], [-10.266, 10.556, 11.688], [-6.268, 6.279, 9.581], [-2.095, 2.071, 9.692], [-2.14, 6.296, 9.707], [-6.303, 10.479, 9.562], [2.116, 2.141, 9.578], [-8.392, 6.292, 9.621], [-0.014, 6.265, 9.795], [-4.207, 6.293, 9.556], [-8.371, 10.489, 9.541], [0.018, 2.121, 9.649], [-6.306, 8.392, 9.594], [-2.117, 4.18, 9.794], [-6.292, 4.198, 9.63], [-10.46, 8.395, 9.609], [2.115, 4.2, 9.547], [-8.387, 8.387, 7.491], [-4.193, 4.193, 7.491], [-4.193, 8.387, 7.491], [0.0, 0.0, 7.491], [-0.0, 4.193, 7.491], [-6.29, 6.29, 7.491], [-2.097, 2.097, 7.491], [-2.097, 6.29, 7.491], [-6.29, 10.483, 7.491], [2.097, 2.097, 7.491], [-6.29, 6.29, 5.516], [-2.096, 2.097, 5.516], [-2.096, 6.29, 5.516], [-6.29, 10.483, 5.516], [2.097, 2.097, 5.516], [-8.387, 6.29, 5.502], [-0.0, 6.29, 5.502], [-4.194, 6.29, 5.502], [-8.387, 10.483, 5.502], [-0.0, 2.097, 5.502], [-6.29, 8.386, 5.5], [-2.097, 4.193, 5.5], [-2.097, 8.386, 5.5], [-10.483, 8.386, 5.5], [2.096, 4.193, 5.5], [-7.846, 15.851, 14.749], [-14.983, 22.949, 13.568], [-13.365, 17.2, 14.75], [-5.703, 14.848, 13.5], [-16.749, 17.834, 14.67], [-10.658, 16.582, 14.708], [-7.191, 13.019, 14.646], [-14.642, 19.151, 13.53], [-8.543, 18.692, 14.694], [-10.059, 13.899, 14.022], [-16.937, 20.73, 14.766], [-11.252, 19.304, 14.084], [-11.163, 14.935, 16.892], [-5.652, 13.536, 16.944], [-12.577, 20.458, 16.89], [-8.438, 14.163, 16.875], [-15.334, 21.207, 17.01], [-14.001, 15.628, 16.905], [-6.261, 16.346, 16.907], [-17.49, 19.094, 17.003], [-11.87, 17.768, 16.912], [-9.063, 17.025, 17.07], [-7.689, 11.354, 16.942], [-14.732, 18.424, 16.968], [-8.863, 12.592, 19.337], [-15.852, 19.581, 19.337], [-10.261, 18.183, 19.337], [-7.466, 17.484, 19.337], [-18.648, 20.28, 19.337], [-13.057, 18.882, 19.337], [-9.562, 15.388, 19.337], [-16.551, 22.376, 19.337], [-15.153, 16.785, 19.337], [-6.767, 14.689, 19.337], [-13.756, 21.678, 19.337], [-12.358, 16.086, 19.337], [-7.932, 15.854, 21.692], [-14.92, 22.842, 21.692], [-13.522, 17.251, 21.692], [-5.136, 15.155, 21.692], [-16.318, 17.95, 21.692], [-10.727, 16.552, 21.692], [-7.233, 13.058, 21.692], [-14.221, 20.047, 21.692], [-8.63, 18.649, 21.692], [-10.028, 13.757, 21.692], [-17.017, 20.746, 21.692], [-11.426, 19.348, 21.692]]}, "structure_relaxed_by_DFT": {"cell_angstrom": [[4.193, 4.193, 0.0], [-12.58, 8.387, 0.0], [0.0, 0.0, 27.192]], "elements": ["Ba", "Ba", "Ba", "Ba", "Ba", "O", "O", "O", "O", "O", "Zr", "Zr", "Zr", "Zr", "Zr", "O", "O", "O", "O", "O", "O", "O", "O", "O", "O", "Ba", "Ba", "Ba", "Ba", "Ba", "O", "O", "O", "O", "O", "Zr", "Zr", "Zr", "Zr", "Zr", "O", "O", "O", "O", "O", "O", "O", "O", "O", "O", "Al", "Al", "Al", "Al", "Al", "Al", "Al", "Al", "Al", "Sc", "Sc", "Sc", "Al", "Al", "Al", "Al", "Al", "Al", "Al", "Al", "Al", "Sc", "Sc", "Sc", "Al", "Al", "Al", "Al", "Al", "Al", "Al", "Al", "Al", "Sc", "Sc", "Sc", "Al", "Al", "Al", "Al", "Al", "Al", "Al", "Al", "Al", "Sc", "Sc", "Sc"], "positions_angstrom": [[-8.408, 8.356, 11.473], [-4.204, 4.186, 11.679], [-4.128, 8.417, 11.509], [0.117, 0.027, 11.448], [-0.094, 4.206, 11.654], [-6.249, 6.395, 11.734], [-1.964, 1.785, 11.832], [-2.357, 6.378, 11.654], [-6.403, 10.451, 11.732], [-10.299, 10.567, 11.697], [-6.254, 6.286, 9.599], [-2.101, 2.067, 9.684], [-2.114, 6.285, 9.683], [-6.289, 10.465, 9.593], [2.116, 2.134, 9.595], [-8.389, 6.278, 9.627], [0.011, 6.255, 9.733], [-4.212, 6.312, 9.515], [-8.372, 10.487, 9.537], [0.02, 2.111, 9.65], [-6.306, 8.392, 9.585], [-2.115, 4.154, 9.717], [-6.267, 4.213, 9.61], [-10.461, 8.39, 9.607], [2.127, 4.19, 9.526], [-8.387, 8.387, 7.491], [-4.193, 4.193, 7.491], [-4.193, 8.387, 7.491], [0.0, 0.0, 7.491], [0.0, 4.193, 7.491], [-6.29, 6.29, 7.491], [-2.097, 2.097, 7.491], [-2.097, 6.29, 7.491], [-6.29, 10.483, 7.491], [2.097, 2.097, 7.491], [-6.29, 6.29, 5.516], [-2.096, 2.097, 5.516], [-2.096, 6.29, 5.516], [-6.29, 10.483, 5.516], [2.097, 2.097, 5.516], [-8.387, 6.29, 5.502], [-0.0, 6.29, 5.502], [-4.194, 6.29, 5.502], [-8.387, 10.483, 5.502], [-0.0, 2.097, 5.502], [-6.29, 8.386, 5.5], [-2.097, 4.193, 5.5], [-2.097, 8.386, 5.5], [-10.483, 8.386, 5.5], [2.096, 4.193, 5.5], [-7.978, 15.873, 14.77], [-14.968, 22.911, 13.59], [-13.555, 17.172, 14.803], [-5.807, 14.886, 13.519], [-16.725, 17.878, 14.734], [-10.795, 16.592, 14.756], [-7.32, 13.036, 14.689], [-14.616, 19.28, 13.577], [-8.698, 18.703, 14.717], [-10.187, 13.944, 13.978], [-17.052, 20.76, 14.782], [-11.519, 19.326, 14.606], [-11.287, 14.922, 16.965], [-5.769, 13.538, 17.015], [-12.727, 20.5, 17.025], [-8.541, 14.168, 16.957], [-15.491, 21.209, 17.099], [-14.089, 15.63, 17.042], [-6.393, 16.32, 16.998], [-17.604, 19.11, 17.07], [-12.009, 17.711, 17.034], [-9.182, 17.014, 17.129], [-7.81, 11.372, 17.0], [-14.834, 18.431, 17.055], [-8.978, 12.584, 19.417], [-15.967, 19.573, 19.417], [-10.376, 18.175, 19.417], [-7.58, 17.476, 19.417], [-18.762, 20.272, 19.417], [-13.171, 18.874, 19.417], [-9.677, 15.379, 19.417], [-16.666, 22.368, 19.417], [-15.268, 16.777, 19.417], [-6.881, 14.68, 19.417], [-13.87, 21.669, 19.417], [-12.472, 16.078, 19.417], [-8.046, 15.845, 21.772], [-15.035, 22.834, 21.772], [-13.637, 17.243, 21.772], [-5.251, 15.146, 21.772], [-16.433, 17.942, 21.772], [-10.842, 16.544, 21.772], [-7.347, 13.05, 21.772], [-14.336, 20.039, 21.772], [-8.745, 18.641, 21.772], [-10.143, 13.749, 21.772], [-17.132, 20.738, 21.772], [-11.54, 19.34, 21.772]]}, "notes_on_the_results": {"warnings": ["The first layer has been pulled out of shape. For 2 of its 9 Al, the nearest atom of the film's other layers is 3.75 to 3.77 Å away, against 2.87 Å as it was laid. Parting the film just behind that layer wasn't calculated.", "By PET-MAD's energies of known phases, these two would react, by 0.08 eV an atom. This is their contact before any new phase has grown."]}, "run_times": ["search of a film's placings with PET-MAD (98 atoms): 45 s on 16 vCPUs (Intel Xeon).", "r²SCAN+rVV10 relaxation of a slab, 5 runs (48 to 98 atoms): 49 to 437 s each on 16 vCPUs (AMD EPYC, Intel Xeon).", "r²SCAN+rVV10 levels of a slab (98 atoms): 54 s on 16 vCPUs (AMD EPYC)."]}